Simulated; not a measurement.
{"material": "amorphous SiO₂/largely crystalline HfO₂ with an oxide layer of 75% Ba and 25% Lu", "family": "dipole layers between amorphous silica and largely crystalline hafnia", "design": {"dopant": "Ba", "codopant": "Lu", "share": 25}, "added_cations_1e14_per_cm2": {"Ba": 5.44, "Lu": 1.81}, "method": "Learned potentials made this structure. NEP89 quenched the two films, and PET-MAD relaxed them, and then, with every mass set to 25 u, melted the middle of the stack at 5000 K, held it at 3200 K for 4.5 ps, cooled it to 1400 K in 9 ps and then to 100 K, and relaxed it. r²SCAN at 500 eV (PAW, Γ point, dipole correction) then relaxed it for up to 12 steps, towards 0.12 eV/Å. Atoms tagged 0 stayed where the potentials put them, and those tagged 2 moved as one body. The undoped stacks' and crystalline oxides' values were calculated beforehand in the DFT code, with the same PAW files. A threshold shift is the vacuum step of a blank, which is the same stack with a layer of HfO₂, less this stack's.", "check_against_measurements": "This method missed its check: for six elements, differences between mean shifts were 0.32 V off, where 0.25 was allowed and predicting no change gives 0.44. That supports a large change's direction, and not its size. The other quantities are unchecked. No measured shift was compared for Ba. No measured shift was compared for Lu.", "limits": "There is no silicon channel, gate metal or fixed charge, and the layer was put at the interface by hand. The potentials have no explicit long-range electrostatics. PET-MAD's energies favour large dipoles more than r²SCAN's do, so it probably exaggerates differences between layers. The slab's free faces can set its gap. The melt's height is fixed by an assumed volume for each oxide, which the added thickness mostly repeats.", "note": "This is one small glass. Its step scatters from glass to glass by 0.6 to 1.2 V, depending on the layer, so only the mean of many is a prediction. A state's shares are as the DFT code divides it among the atoms, and another division would give other shares.", "zero_of_the_shifts": "The blank only adds HfO₂ to HfO₂, which should shift nothing, yet its vacuum step lies 0.26 ± 0.05 V from that of the stack with no layer, for an unknown cause. So the zero of these shifts is unsure by about that much, and those from the blank were mostly more negative than the measured ones.", "threshold_shift_of_all_cells_V": {"mean": -1.091, "standard_error": 0.083, "cells": 128, "mean_from_the_stack_with_no_layer": -0.827}, "r2SCAN": {"vacuum_step_hafnia_less_silica_eV": -0.417, "slab_gap_eV": 4.172, "highest_filled_state_shares": {"Si": 0.0, "O": 0.94, "Hf": 0.05, "Ba": 0.0, "Lu": 0.01}, "lowest_empty_state_shares": {"Si": 0.0, "O": 0.4, "Hf": 0.59, "Ba": 0.0, "Lu": 0.0}, "threshold_shift_V": -1.001, "largest_force_left_eV_per_angstrom": 0.071, "dopants": {"Ba": {"effective_coordination_number": 5.6, "oxygen_bond_angstrom": 2.711, "share_of_its_oxygens_on_Si": 0.63, "share_of_its_oxygens_on_Hf": 0.4}, "Lu": {"effective_coordination_number": 4.32, "oxygen_bond_angstrom": 2.132, "share_of_its_oxygens_on_Si": 0.67, "share_of_its_oxygens_on_Hf": 0.33}}, "Si_O_Si_bridges": 42, "oxygens_on_one_Si": 12, "O_O_bonds": 0}, "structure_from_the_learned_potentials": {"cell_angstrom": [10.5, 10.5, 30.0], "elements": "Si O O Si Si Si Si O O Si Si O Si O O O O O O Si O O Si O O O O Si O Si O Si O O O O O O Si O O O Si O Si O Si Si O Si O Si Si O O Si O O O O O O O Si O Si O O O O O O O O O Hf Hf Hf O O O Hf O Hf O Hf O Hf Hf Hf O O O Hf O O Hf Hf O O Hf Hf O O O Hf O O Hf O O Hf O O O O O Hf Hf O O Hf O O Hf O O Hf Hf O O O O O O O O O O O Hf O O O Ba O Lu O O O O Lu Ba Ba O O Ba Ba Ba O O", "tags": "00011000001101010111011001100101111101110100111110001101111001001010101012121222221222212211211211212121112211121121212211221222211121121121112211111111111111111", "positions_angstrom": [[0.76, 0.581, 6.119], [4.452, 4.374, 8.285], [8.65, 3.185, 7.008], [3.67, 7.452, 12.833], [7.748, 7.315, 10.931], [4.683, 7.5, 6.818], [5.706, 1.906, 6.211], [0.191, 9.733, 6.825], [2.17, 0.05, 5.466], [8.631, 1.666, 6.419], [6.881, 0.036, 13.447], [2.555, 5.909, 9.45], [9.533, 9.768, 7.968], [9.955, 1.538, 11.91], [4.379, 6.017, 6.205], [7.605, 8.907, 10.743], [1.183, 1.844, 7.044], [1.608, 0.283, 11.193], [7.698, 1.455, 13.328], [4.475, 4.765, 14.107], [5.341, 3.475, 5.947], [5.799, 10.077, 9.369], [6.396, 6.85, 13.619], [3.704, 10.429, 7.721], [3.813, 7.754, 8.174], [0.78, 0.376, 13.917], [9.245, 6.839, 11.283], [9.352, 4.511, 7.612], [2.787, 3.875, 6.308], [8.651, 8.495, 14.533], [4.206, 8.718, 5.828], [8.391, 1.935, 11.931], [10.227, 9.971, 9.411], [7.642, 1.11, 10.667], [7.486, 7.349, 14.697], [3.792, 4.024, 10.8], [7.197, 1.58, 5.668], [5.9, 10.452, 12.107], [3.216, 4.412, 9.391], [8.039, 9.406, 13.307], [8.646, 0.603, 7.661], [0.984, 6.226, 12.495], [1.56, 3.396, 7.255], [2.054, 3.38, 8.801], [3.054, 7.466, 9.632], [3.696, 7.618, 11.149], [10.407, 7.355, 12.351], [0.909, 1.071, 12.5], [1.857, 8.549, 9.591], [7.62, 7.162, 7.967], [9.89, 1.242, 5.426], [4.726, 0.668, 8.751], [6.714, 10.249, 10.686], [1.835, 2.394, 12.572], [8.622, 8.436, 7.964], [0.893, 9.524, 10.449], [7.229, 6.695, 9.49], [3.608, 5.836, 13.175], [2.634, 8.292, 13.741], [9.582, 4.357, 9.208], [0.354, 4.46, 6.976], [1.318, 8.39, 16.835], [4.675, 0.869, 5.492], [4.265, 4.461, 6.66], [5.988, 5.414, 14.23], [3.661, 10.243, 6.096], [6.864, 6.615, 12.069], [8.454, 5.859, 7.383], [0.276, 8.779, 11.717], [5.608, 1.663, 7.828], [3.861, 4.837, 15.586], [6.298, 7.531, 7.08], [2.445, 4.781, 20.195], [6.54, 1.569, 24.572], [7.666, 1.566, 20.714], [5.102, 1.568, 23.046], [6.33, 1.729, 19.1], [10.357, 5.063, 23.042], [6.214, 10.317, 22.759], [8.985, 5.062, 24.51], [3.688, 6.823, 22.567], [10.352, 1.567, 23.043], [7.226, 10.295, 18.954], [5.099, 8.569, 23.052], [3.686, 10.321, 22.564], [7.687, 10.316, 24.144], [8.946, 3.308, 22.559], [3.608, 6.637, 20.399], [7.69, 6.816, 24.145], [7.69, 3.313, 24.142], [1.021, 1.228, 17.142], [1.857, 7.105, 19.549], [3.729, 8.573, 24.524], [0.818, 5.202, 19.043], [9.972, 6.806, 18.728], [8.94, 6.818, 22.56], [3.637, 10.488, 20.369], [8.635, 10.261, 20.439], [1.288, 8.568, 24.571], [9.752, 5.091, 20.809], [2.437, 6.818, 24.149], [8.98, 3.134, 20.385], [6.223, 3.316, 22.751], [10.171, 1.434, 20.89], [1.913, 9.907, 19.571], [3.862, 3.384, 20.432], [0.974, 3.315, 22.751], [6.546, 5.064, 24.572], [0.851, 1.244, 19.078], [9.911, 10.243, 18.788], [4.899, 5.088, 20.978], [2.439, 3.316, 24.145], [4.854, 3.22, 18.74], [2.591, 1.831, 19.932], [0.966, 6.818, 22.758], [4.596, 8.61, 20.821], [0.964, 10.319, 22.758], [8.781, 6.976, 20.424], [2.435, 10.319, 24.148], [8.981, 8.568, 24.515], [6.006, 8.514, 17.19], [5.371, 10.286, 16.646], [3.73, 1.568, 24.521], [3.695, 3.314, 22.563], [6.115, 8.415, 19.187], [6.215, 6.819, 22.761], [1.293, 5.065, 24.571], [10.351, 8.568, 23.044], [5.106, 5.065, 23.048], [0.05, 3.205, 19.091], [5.155, 7.873, 13.425], [10.08, 8.554, 20.827], [8.936, 10.318, 22.557], [7.506, 8.594, 20.81], [4.964, 1.582, 20.907], [6.541, 8.567, 24.574], [4.724, 10.486, 18.74], [6.316, 1.51, 17.079], [1.288, 1.571, 24.573], [7.686, 3.292, 18.874], [0.669, 8.505, 18.675], [7.28, 6.735, 19.166], [3.734, 5.067, 24.516], [8.98, 1.562, 24.517], [6.898, 3.803, 9.675], [9.894, 7.648, 13.875], [3.781, 2.259, 11.904], [6.154, 10.45, 14.818], [4.173, 1.446, 9.997], [1.424, 4.799, 17.311], [4.664, 6.928, 18.839], [1.88, 9.71, 15.273], [0.345, 4.203, 11.226], [1.519, 6.192, 15.242], [4.576, 3.284, 13.512], [9.112, 9.285, 15.797], [3.14, 2.665, 16.673], [8.951, 1.115, 16.374], [6.114, 5.344, 17.373], [8.233, 3.481, 11.683], [3.571, 0.125, 15.965]]}, "structure_after_r2SCAN": {"cell_angstrom": [10.5, 10.5, 30.0], "elements": "Si O O Si Si Si Si O O Si Si O Si O O O O O O Si O O Si O O O O Si O Si O Si O O O O O O Si O O O Si O Si O Si Si O Si O Si Si O O Si O O O O O O O Si O Si O O O O O O O O O Hf Hf Hf O O O Hf O Hf O Hf O Hf Hf Hf O O O Hf O O Hf Hf O O Hf Hf O O O Hf O O Hf O O Hf O O O O O Hf Hf O O Hf O O Hf O O Hf Hf O O O O O O O O O O O Hf O O O Ba O Lu O O O O Lu Ba Ba O O Ba Ba Ba O O", "tags": "00011000001101010111011001100101111101110100111110001101111001001010101012121222221222212211211211212121112211121121212211221222211121121121112211111111111111111", "positions_angstrom": [[0.76, 0.581, 6.119], [4.452, 4.374, 8.285], [8.65, 3.185, 7.008], [3.574, 7.275, 12.82], [7.687, 7.24, 10.915], [4.683, 7.5, 6.818], [5.706, 1.906, 6.211], [0.191, 9.733, 6.825], [2.17, 0.05, 5.466], [8.631, 1.666, 6.419], [6.839, -0.241, 13.402], [2.54, 5.902, 9.391], [9.533, 9.768, 7.968], [9.864, 1.418, 11.856], [4.379, 6.017, 6.205], [7.585, 8.827, 10.669], [1.183, 1.844, 7.044], [1.583, 0.252, 11.24], [7.636, 1.206, 13.346], [4.423, 4.522, 13.975], [5.341, 3.475, 5.947], [5.76, 10.032, 9.332], [6.314, 6.668, 13.605], [3.704, 10.429, 7.721], [3.813, 7.754, 8.174], [0.521, 0.179, 13.869], [9.182, 6.741, 11.225], [9.352, 4.511, 7.612], [2.787, 3.875, 6.308], [8.653, 8.252, 14.416], [4.206, 8.718, 5.828], [8.296, 1.794, 11.968], [10.248, 9.986, 9.397], [7.539, 1.034, 10.681], [7.477, 7.134, 14.62], [3.684, 3.954, 10.804], [7.197, 1.58, 5.668], [5.851, 10.225, 12.08], [3.197, 4.414, 9.386], [8.024, 9.163, 13.199], [8.646, 0.603, 7.661], [1.0, 6.108, 12.255], [1.56, 3.396, 7.255], [2.054, 3.38, 8.801], [3.058, 7.441, 9.626], [3.704, 7.511, 11.137], [10.41, 7.231, 12.222], [0.775, 0.962, 12.541], [1.899, 8.565, 9.595], [7.62, 7.162, 7.967], [9.89, 1.242, 5.426], [4.726, 0.668, 8.751], [6.663, 10.146, 10.656], [1.686, 2.29, 12.749], [8.622, 8.436, 7.964], [0.892, 9.497, 10.439], [7.182, 6.643, 9.459], [3.568, 5.629, 13.093], [2.463, 8.033, 13.68], [9.582, 4.357, 9.208], [0.354, 4.46, 6.976], [1.005, 7.791, 16.738], [4.675, 0.869, 5.492], [4.265, 4.461, 6.66], [5.906, 5.217, 14.194], [3.661, 10.243, 6.096], [6.782, 6.513, 12.029], [8.454, 5.859, 7.383], [0.224, 8.69, 11.636], [5.608, 1.663, 7.828], [3.705, 4.399, 15.404], [6.298, 7.531, 7.08], [1.918, 4.127, 19.846], [5.996, 0.936, 24.321], [7.157, 0.948, 20.49], [4.558, 0.935, 22.795], [5.785, 1.112, 18.923], [9.814, 4.43, 22.791], [5.671, 9.684, 22.508], [8.441, 4.429, 24.259], [3.145, 6.19, 22.316], [9.808, 0.934, 22.792], [6.716, 9.714, 18.68], [4.556, 7.936, 22.801], [3.143, 9.688, 22.313], [7.144, 9.683, 23.893], [8.403, 2.674, 22.308], [3.09, 6.001, 20.133], [7.146, 6.182, 23.893], [7.147, 2.679, 23.891], [0.713, 0.537, 16.923], [1.307, 6.446, 19.348], [3.185, 7.94, 24.273], [0.283, 4.582, 18.732], [9.443, 6.192, 18.459], [8.397, 6.184, 22.308], [3.14, 9.845, 20.124], [8.115, 9.642, 20.183], [0.744, 7.935, 24.32], [9.251, 4.455, 20.541], [1.894, 6.184, 23.898], [8.485, 2.508, 20.143], [5.68, 2.683, 22.5], [9.667, 0.822, 20.643], [1.405, 9.272, 19.375], [3.301, 2.752, 20.2], [0.43, 2.682, 22.5], [6.002, 4.43, 24.321], [0.377, 0.605, 18.862], [9.42, 9.654, 18.558], [4.356, 4.451, 20.728], [1.896, 2.682, 23.894], [4.295, 2.586, 18.52], [2.048, 1.175, 19.802], [0.423, 6.184, 22.507], [4.078, 7.966, 20.552], [0.421, 9.685, 22.507], [8.268, 6.352, 20.172], [1.892, 9.686, 23.897], [8.437, 7.934, 24.263], [5.503, 7.952, 16.917], [4.958, 9.776, 16.403], [3.187, 0.935, 24.269], [3.152, 2.681, 22.312], [5.588, 7.769, 18.891], [5.672, 6.185, 22.51], [0.75, 4.432, 24.32], [9.808, 7.935, 22.793], [4.563, 4.432, 22.796], [-0.498, 2.545, 18.754], [5.056, 7.674, 13.463], [9.554, 7.928, 20.576], [8.393, 9.685, 22.306], [6.986, 7.978, 20.516], [4.448, 0.948, 20.667], [5.997, 7.934, 24.323], [4.211, 9.895, 18.477], [5.795, 1.037, 16.901], [0.744, 0.938, 24.322], [7.162, 2.692, 18.67], [0.171, 7.882, 18.482], [6.77, 6.107, 18.916], [3.19, 4.433, 24.265], [8.437, 0.929, 24.266], [6.827, 3.805, 9.797], [9.906, 7.423, 13.764], [3.584, 2.123, 11.85], [6.177, 10.063, 14.799], [4.164, 1.431, 9.985], [0.916, 4.24, 16.988], [4.144, 6.284, 18.568], [1.288, 9.429, 15.384], [0.275, 4.034, 11.218], [1.467, 5.843, 15.074], [4.654, 3.081, 13.305], [9.191, 9.078, 15.637], [2.699, 2.21, 16.353], [8.419, 0.829, 16.321], [5.703, 4.584, 17.256], [8.152, 3.354, 11.792], [3.219, -0.292, 15.675]]}, "run_times": ["melt and quench of 2 cells with the learned potential PET-MAD, 64 runs (161 atoms): 1,954 to 5,116 s each on 4 vCPUs (AMD EPYC, Intel Xeon).", "r²SCAN relaxation, 128 runs (161 atoms): 110 to 1,022 s each on 16 vCPUs (AMD EPYC, Intel Xeon).", "HSE06 single point, 4 runs (161 atoms): 421 to 685 s each on 16 vCPUs (AMD EPYC, Intel Xeon)."]}